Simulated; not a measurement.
{"formula": "Zn2SnF6", "space_group": "P-31m", "property": "elastic stiffness", "method": {"name": "r²SCAN, from the stresses under strains of about 1% with the atoms relaxed, at 0 K", "program": "dft", "known_error": "In our tests of r²SCAN on semiconductors and insulators without moments, the bulk modulus was typically 6% from the measured one (167 crystals), and the shear modulus 4%, mostly too high (57)."}, "notes": ["The constants are the independent ones, in Voigt's notation, with x along a and y in the plane of a and b.", "The first three moduli are a polycrystal's, as Hill's means of Reuss's and Voigt's bounds, and they give the sound speeds and the Debye temperature. The hydrostatic bulk modulus is a single crystal's, in the limit of zero pressure. The minimum conductivity is Cahill's estimate of what vibrations alone would carry in the same solid fully disordered, at high temperature, and isn't the crystal's.", "An elastically stable crystal can still have unstable vibrations.", "The values leave out spin–orbit coupling.", "The remaining notes are on the crystal's structure and ground state.", "The gap of a halide in r²SCAN is typically 25 to 35% too narrow, by our tests."], "structure": {"cell": {"a": 5.332, "c": 5.109}, "sites": [["Zn", "2c", "1/3", "2/3", 0], ["Sn", "1b", 0, 0, 0.5], ["F", "6k", 0.3628, 0, 0.2165]], "relaxed_in": "r²SCAN", "starting_structure": "a calculated one from the Alexandria database"}, "values": {"bulk_modulus_GPa": 76.9, "shear_modulus_GPa": 22.9, "young_modulus_GPa": 62.6, "poisson_ratio": 0.36, "elastically_stable": true, "elastic_constants_GPa": {"C11": 121, "C12": 73.3, "C13": 62.9, "C33": 79.2, "C44": 30.9, "C15": -10.8}, "density_g_per_cm3": 4.8, "hydrostatic_bulk_modulus_GPa": 74.0, "bulk_modulus_bounds_GPa": [74.0, 79.9], "shear_modulus_bounds_GPa": [20.7, 25.2], "universal_anisotropy_index": 1.2, "bulk_over_shear_modulus": 3.35, "young_moduli_along_x_y_z_GPa": [56.1, 56.1, 38.4], "linear_compressibilities_along_x_y_z_per_TPa": [2.19, 2.19, 9.16], "longitudinal_sound_speed_km_per_s": 4.73, "transverse_sound_speed_km_per_s": 2.19, "mean_sound_speed_km_per_s": 2.46, "debye_temperature_K": 304, "minimum_lattice_thermal_conductivity_W_per_m_K": 0.87}, "ground_state": {"method": "r²SCAN", "program": "dft", "energy_above_hull_meV_per_atom": 48, "magnetic_order": "none"}, "run_times": {"this_property": ["r²SCAN relaxation in a fixed cell for the elastic constants, 4 runs (9 atoms, 150 k-points): from 7 s to 10 s (both of those: 4 steps) on 16 vCPUs (AMD EPYC), summing to 32 s.", "r²SCAN relaxation in a fixed cell for the elastic constants (9 atoms, 150 k-points, 1 step): 8 s on 4 vCPUs (AMD EPYC).", "Together these used 9.1 vCPU-minutes."]}}